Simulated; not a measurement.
{"formula": "MoGa5", "space_group": "R-3c", "property": "optical response and colour of a metal", "method": {"name": "r²SCAN", "program": "dft", "known_error": "In our tests on 21 metals, its reflectance near 633 nm missed the measured one by 4 percentage points in the median, but by 19 to 28 in copper, TiN and AuAl₂, and in an earlier test by 38 in VN."}, "notes": ["The spectrum is that of independent particles, without local fields or spin–orbit coupling. The free electrons' damping isn't calculated, but taken as 0.1 eV. The transitions between bands are smeared by 0.1 eV, and their lifetimes, which would smooth peaks and dips, are left out.", "A reflectance is a flat surface's at normal incidence, and the colour is that of its mirror reflection in daylight. They and ε are means over polarisations. The film is free-standing and has that mean ε, and the sunlight is AM1.5G. The sphere is far smaller than the wavelength, and a value for a range is a mean over photon energy. The dip is the lowest clear local minimum from 390 to 750 nm, and its place is only rough.", "The lowest plasmon is taken as the first energy at which ε₁ rises through zero with an ε₂ under 2, or under 5 if that zero is sharp. The strongest peak of energy loss can lie far higher. Over 8 eV ε₁ often grazes zero, so the plasmon can be many eV wide, and another zero could have counted. Its energy hasn't been tested against measurement."], "caution": "The crystal's structure or ground state is in some doubt; see the notes after the results.", "structure": {"cell": {"a": 5.083, "c": 25.39}, "sites": [["Mo", "6b", 0, 0, 0], ["Ga", "12c", 0, 0, 0.1735], ["Ga", "18e", 0.3679, 0, 0.25]], "relaxed_in": "r²SCAN", "starting_structure": "a calculated one from the Alexandria database"}, "values": {"unscreened_plasma_energy_of_free_electrons_eV": 4.49, "least_unscreened_plasma_energy_over_polarisations_eV": 4.36, "polarisation_of_plasmon_and_onset": "none, as they are those of the mean ε", "lowest_plasmon_eV": 15.36, "interband_onset_eV": null, "reflectance_percent": {"450 nm": 55, "550 nm": 53, "633 nm": 54, "650 nm": 54}, "permittivity_at_633_nm": {"ε1": 13, "ε2": 26}, "dip_in_reflectance": {"wavelength_nm": 580, "reflectance_percent": 52}, "interband_ε2": {"0.5 eV": 6.0, "0.75 eV": 30, "1 eV": 46, "1.25 eV": 30, "1.5 eV": 23, "2 eV": 25, "3 eV": 30, "5 eV": 14}, "colour_CIELAB": {"L*": 78, "a*": 0, "b*": -2, "C*": 2}, "sunlight_absorbed_by_an_opaque_piece_percent": 44, "daylight_through_a_10_nm_film_percent": 16, "width_of_hyperbolic_range_eV": 0.0, "absorption_of_a_small_sphere_in_water_um2_per_um3": {"400 to 700 nm": 7.2, "700 to 1350 nm": 3.8}, "mean_interband_ε2_from_800_to_2500_nm": 30}, "ground_state": {"method": "r²SCAN", "program": "dft", "energy_above_hull_meV_per_atom": 106, "magnetic_order": "none"}, "notes_on_the_results": {"notes": ["The free electrons' plasma energy is 4.49 eV (4.4 across c and 4.7 along c). The mean ε₁ first rises through zero at 0.58 eV, but with an ε₂ of 21 that is too damped to count as a plasmon. The lowest zero that is sharp, or has little loss, is the plasmon at 15.36 eV.", "Up to 8 eV, the mean ε₂ of the transitions between bands has local peaks of 48 at 1.0 eV and 36 at 3.9 eV. It is already over 1 at 0.3 eV, the lowest energy that is looked at, so no onset is given. A clear window, in which it stays under 1 just above the plasmon, is looked for only where the plasmon lies under 5 eV.", "The absorption of a small sphere of it in water has no strong, clear peak between 0.5 and 5 eV, but rises to 23 μm² per μm³ by 5 eV. The sphere's plasmon needs ε₁ near −3.5 and a small ε₂.", "From 0.93 eV to 1.42 eV, ε₁ is negative for one polarisation and positive for another, and that is the widest of several such stretches. But to count as hyperbolic it has to be larger in size than ε₂ in both, and no such range is 0.05 eV wide. Within that stretch it comes nearest at 1.20 eV, where ε is 10 + 31i across c and −11 + 41i along c.", "The remaining notes are on the crystal's structure and ground state.", "Learned potentials relaxed some other structures of this formula and put them higher, and DFT didn't calculate them, so one may still be lower."]}, "run_times": {"this_property": ["r²SCAN single point with independent-particle optics (12 atoms, 392 k-points, 149 bands, k·p interpolation between the k-points): 2.2 min on 4 vCPUs (AMD EPYC)."]}}